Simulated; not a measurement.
{"series": "A free film of rock salt (Fm-3m) ZnO with (100) faces, 8 layers of cations thick, in a 2×2 cell, at its crystal's own lattice, with n × (H2O taken up) on each face of the cell", "what_changes": "the number n", "about": "These values are gathered from the members' own records, and the series may have further members that aren't given here. A pair of members is compared in the methods that have both. The methods disagree on it if two put it in opposite orders, each by more than any stated margin, and it's otherwise too close to tell if one is within that margin. Signs are counted likewise. A percentage is null where the mean size is within the margin. Agreement between methods doesn't show that they're right.", "quantities": [{"quantity": "the mean surface energy of its two faces, against free H2O at 0 K, in J/m²", "methods_and_checks": ["Single points, in VASP unless another code is named, on r²SCAN+rVV10 structures that the learned potential PET-MAD searched, at 0 K with static nuclei. One-shot HSE06 is HSE06's energy and levels on r²SCAN+rVV10's orbitals, without self-consistency. r²SCAN+rVV10's adsorption energies of water, with no vibrations, against 10 heats measured on oxides' powders: 39% off on average (our mark is 25%), and 10 are too large in size; the changes between them are 59% off (mark 50%), and 26 of 33 go the right way. This missed our marks. r²SCAN+rVV10's adsorption energies of water and ammonia, with no vibrations, against 6 from thermal desorption off single faces of TiO2 and MgO: 24% off on average (our mark is 25%), and 5 are too large in size; the changes between them are 40% off (mark 50%), and 6 of 6 go the right way. This met our marks. r²SCAN+rVV10's surface energies with water, against 7 measured on powders: 62% off on average (our mark is 25%), and 0 are too large in size; the changes between them are 92% off (mark 50%), and 13 of 17 go the right way. This missed our marks. A search with twice the effort, from another seed, found a lower form, by over 0.02 J/m², in 3 of 34 films with an ending or moved ions that keep their phase. The largest gain was 0.09 J/m², or 8% of their mean surface energy. The records give the forms so found, but a film with no such start may have missed as much."], "members": [{"member": "n = 2", "r²SCAN+rVV10": 0.383, "r²SCAN": 0.235, "PBEsol": 0.124, "LDA": 0.046, "one-shot HSE06": 0.234}, {"member": "n = 4", "r²SCAN+rVV10": -0.553, "r²SCAN": -0.56, "PBEsol": -0.645, "LDA": -1.129, "one-shot HSE06": -0.387}], "agreement": {"margin": 0.02, "all methods": {"on_each_member's_sign": {"agree": 2, "disagree": 0}, "on_each_pair's_order": {"agree": 1, "disagree": 0}}, "r²SCAN against r²SCAN+rVV10": {"on_each_member's_sign": {"agree": 2, "disagree": 0}, "on_each_pair's_order": {"agree": 1, "disagree": 0}, "mean_difference": -0.0775, "mean_absolute_difference_as_percent_of_the_mean_size": 16.6, "mean_absolute_difference_in_changes_between_members_as_percent_of_their_mean_size": 15.1}, "PBEsol against r²SCAN+rVV10": {"on_each_member's_sign": {"agree": 2, "disagree": 0}, "on_each_pair's_order": {"agree": 1, "disagree": 0}, "mean_difference": -0.175, "mean_absolute_difference_as_percent_of_the_mean_size": 37.5, "mean_absolute_difference_in_changes_between_members_as_percent_of_their_mean_size": 17.8}, "LDA against r²SCAN+rVV10": {"on_each_member's_sign": {"agree": 2, "disagree": 0}, "on_each_pair's_order": {"agree": 1, "disagree": 0}, "mean_difference": -0.457, "mean_absolute_difference_as_percent_of_the_mean_size": 97.5, "mean_absolute_difference_in_changes_between_members_as_percent_of_their_mean_size": 25.5}, "one-shot HSE06 against r²SCAN+rVV10": {"on_each_member's_sign": {"agree": 2, "disagree": 0}, "on_each_pair's_order": {"agree": 1, "disagree": 0}, "mean_difference": 0.0085, "mean_absolute_difference_as_percent_of_the_mean_size": 33.7, "mean_absolute_difference_in_changes_between_members_as_percent_of_their_mean_size": 33.7}}}, {"quantity": "the film's energy over the compound's usual crystal, against free H2O at 0 K, in meV per cation", "methods_and_checks": ["Single points, in VASP unless another code is named, on r²SCAN+rVV10 structures that the learned potential PET-MAD searched, at 0 K with static nuclei. One-shot HSE06 is HSE06's energy and levels on r²SCAN+rVV10's orbitals, without self-consistency. r²SCAN+rVV10's adsorption energies of water, with no vibrations, against 10 heats measured on oxides' powders: 39% off on average (our mark is 25%), and 10 are too large in size; the changes between them are 59% off (mark 50%), and 26 of 33 go the right way. This missed our marks. r²SCAN+rVV10's adsorption energies of water and ammonia, with no vibrations, against 6 from thermal desorption off single faces of TiO2 and MgO: 24% off on average (our mark is 25%), and 5 are too large in size; the changes between them are 40% off (mark 50%), and 6 of 6 go the right way. This met our marks. r²SCAN+rVV10's surface energies with water, against 7 measured on powders: 62% off on average (our mark is 25%), and 0 are too large in size; the changes between them are 92% off (mark 50%), and 13 of 17 go the right way. This missed our marks. A search with twice the effort, from another seed, found a lower form, by over 0.02 J/m², in 3 of 34 films with an ending or moved ions that keep their phase. The largest gain was 0.09 J/m², or 8% of their mean surface energy. The records give the forms so found, but a film with no such start may have missed as much."], "members": [{"member": "n = 2", "r²SCAN+rVV10": 202.2, "r²SCAN": 236.6, "PBEsol": 244.1, "LDA": 223.1, "one-shot HSE06": 289.7}, {"member": "n = 4", "r²SCAN+rVV10": 69.6, "r²SCAN": 124.1, "PBEsol": 135.2, "LDA": 56.8, "one-shot HSE06": 201.9}], "agreement": {"margin": 3.0, "all methods": {"on_each_member's_sign": {"agree": 2, "disagree": 0}, "on_each_pair's_order": {"agree": 1, "disagree": 0}}, "r²SCAN against r²SCAN+rVV10": {"on_each_member's_sign": {"agree": 2, "disagree": 0}, "on_each_pair's_order": {"agree": 1, "disagree": 0}, "mean_difference": 44.5, "mean_absolute_difference_as_percent_of_the_mean_size": 32.7, "mean_absolute_difference_in_changes_between_members_as_percent_of_their_mean_size": 15.2}, "PBEsol against r²SCAN+rVV10": {"on_each_member's_sign": {"agree": 2, "disagree": 0}, "on_each_pair's_order": {"agree": 1, "disagree": 0}, "mean_difference": 53.8, "mean_absolute_difference_as_percent_of_the_mean_size": 39.6, "mean_absolute_difference_in_changes_between_members_as_percent_of_their_mean_size": 17.9}, "LDA against r²SCAN+rVV10": {"on_each_member's_sign": {"agree": 2, "disagree": 0}, "on_each_pair's_order": {"agree": 1, "disagree": 0}, "mean_difference": 4.05, "mean_absolute_difference_as_percent_of_the_mean_size": 12.4, "mean_absolute_difference_in_changes_between_members_as_percent_of_their_mean_size": 25.4}, "one-shot HSE06 against r²SCAN+rVV10": {"on_each_member's_sign": {"agree": 2, "disagree": 0}, "on_each_pair's_order": {"agree": 1, "disagree": 0}, "mean_difference": 110.0, "mean_absolute_difference_as_percent_of_the_mean_size": 80.9, "mean_absolute_difference_in_changes_between_members_as_percent_of_their_mean_size": 33.8}}}, {"quantity": "the film's gap, in eV", "methods_and_checks": ["Single points, in VASP unless another code is named, on r²SCAN+rVV10 structures that the learned potential PET-MAD searched, at 0 K with static nuclei. One-shot HSE06 is HSE06's energy and levels on r²SCAN+rVV10's orbitals, without self-consistency. The crystals' ionisation energies in HSE06, one-shot or self-consistent, against 9 from photoemission on oxides and GaN: 7% off on average (our mark is 10%), and 3 are too large in size; the changes between them are 71% off (mark 50%), and 24 of 27 go the right way. This missed our marks. A search with twice the effort, from another seed, found a lower form, by over 0.02 J/m², in 3 of 34 films with an ending or moved ions that keep their phase. The largest gain was 0.09 J/m², or 8% of their mean surface energy. The records give the forms so found, but a film with no such start may have missed as much. With hydrogen on the faces, the levels depend on which of several nearly tied arrangements is lowest. In 33 of our first 94 watered films with several forms, those within 0.1 eV of each other differed by over 0.5 eV in the vacuum's step, and by up to 1.9 eV, or 30% of an ionisation energy. One-shot gaps are wider than self-consistent ones by 10% in TiO2, 32% in CeO2, and within 5% of them in our other compounds that had both."], "members": [{"member": "n = 2", "r²SCAN+rVV10": 1.65, "one-shot HSE06": 2.87}, {"member": "n = 4", "r²SCAN+rVV10": 1.74, "one-shot HSE06": 2.95}], "agreement": {"margin": 0.05, "one-shot HSE06 against r²SCAN+rVV10": {"on_each_member's_sign": {"agree": 2, "disagree": 0}, "on_each_pair's_order": {"agree": 1, "disagree": 0}, "mean_difference": 1.22, "mean_absolute_difference_as_percent_of_the_mean_size": 71.7, "mean_absolute_difference_in_changes_between_members_as_percent_of_their_mean_size": 11.1}}}, {"quantity": "the crystal's ionisation energy through the film's faces, as their mean, in eV", "methods_and_checks": ["Single points, in VASP unless another code is named, on r²SCAN+rVV10 structures that the learned potential PET-MAD searched, at 0 K with static nuclei. One-shot HSE06 is HSE06's energy and levels on r²SCAN+rVV10's orbitals, without self-consistency. The crystals' ionisation energies in HSE06, one-shot or self-consistent, against 9 from photoemission on oxides and GaN: 7% off on average (our mark is 10%), and 3 are too large in size; the changes between them are 71% off (mark 50%), and 24 of 27 go the right way. This missed our marks. A search with twice the effort, from another seed, found a lower form, by over 0.02 J/m², in 3 of 34 films with an ending or moved ions that keep their phase. The largest gain was 0.09 J/m², or 8% of their mean surface energy. The records give the forms so found, but a film with no such start may have missed as much. With hydrogen on the faces, the levels depend on which of several nearly tied arrangements is lowest. In 33 of our first 94 watered films with several forms, those within 0.1 eV of each other differed by over 0.5 eV in the vacuum's step, and by up to 1.9 eV, or 30% of an ionisation energy. One-shot gaps are wider than self-consistent ones by 10% in TiO2, 32% in CeO2, and within 5% of them in our other compounds that had both."], "members": [{"member": "n = 2", "r²SCAN+rVV10": 5.17, "one-shot HSE06": 6.18}, {"member": "n = 4", "r²SCAN+rVV10": 5.83, "one-shot HSE06": 6.84}], "agreement": {"margin": 0.05, "one-shot HSE06 against r²SCAN+rVV10": {"on_each_member's_sign": {"agree": 2, "disagree": 0}, "on_each_pair's_order": {"agree": 1, "disagree": 0}, "mean_difference": 1.01, "mean_absolute_difference_as_percent_of_the_mean_size": 18.4, "mean_absolute_difference_in_changes_between_members_as_percent_of_their_mean_size": 0.0}}}, {"quantity": "the energy of the change from the bare film, against free H2O at 0 K, in eV for each (H2O taken up)", "methods_and_checks": ["Single points, in VASP unless another code is named, on r²SCAN+rVV10 structures that the learned potential PET-MAD searched, at 0 K with static nuclei. One-shot HSE06 is HSE06's energy and levels on r²SCAN+rVV10's orbitals, without self-consistency. r²SCAN+rVV10's adsorption energies of water, with no vibrations, against 10 heats measured on oxides' powders: 39% off on average (our mark is 25%), and 10 are too large in size; the changes between them are 59% off (mark 50%), and 26 of 33 go the right way. This missed our marks. r²SCAN+rVV10's adsorption energies of water and ammonia, with no vibrations, against 6 from thermal desorption off single faces of TiO2 and MgO: 24% off on average (our mark is 25%), and 5 are too large in size; the changes between them are 40% off (mark 50%), and 6 of 6 go the right way. This met our marks. r²SCAN+rVV10's surface energies with water, against 7 measured on powders: 62% off on average (our mark is 25%), and 0 are too large in size; the changes between them are 92% off (mark 50%), and 13 of 17 go the right way. This missed our marks. A search with twice the effort, from another seed, found a lower form, by over 0.02 J/m², in 3 of 34 films with an ending or moved ions that keep their phase. The largest gain was 0.09 J/m², or 8% of their mean surface energy. The records give the forms so found, but a film with no such start may have missed as much."], "members": [{"member": "n = 2", "r²SCAN+rVV10": -0.793, "r²SCAN": -0.666, "PBEsol": -0.693, "LDA": -1.044, "one-shot HSE06": -0.479}, {"member": "n = 4", "r²SCAN+rVV10": -0.927, "r²SCAN": -0.783, "PBEsol": -0.782, "LDA": -1.187, "one-shot HSE06": -0.59}], "agreement": {"margin": 0.03, "all methods": {"on_each_member's_sign": {"agree": 2, "disagree": 0}, "on_each_pair's_order": {"agree": 1, "disagree": 0}}, "r²SCAN against r²SCAN+rVV10": {"on_each_member's_sign": {"agree": 2, "disagree": 0}, "on_each_pair's_order": {"agree": 1, "disagree": 0}, "mean_difference": 0.136, "mean_absolute_difference_as_percent_of_the_mean_size": 15.8, "mean_absolute_difference_in_changes_between_members_as_percent_of_their_mean_size": 12.7}, "PBEsol against r²SCAN+rVV10": {"on_each_member's_sign": {"agree": 2, "disagree": 0}, "on_each_pair's_order": {"agree": 1, "disagree": 0}, "mean_difference": 0.123, "mean_absolute_difference_as_percent_of_the_mean_size": 14.2, "mean_absolute_difference_in_changes_between_members_as_percent_of_their_mean_size": 33.6}, "LDA against r²SCAN+rVV10": {"on_each_member's_sign": {"agree": 2, "disagree": 0}, "on_each_pair's_order": {"agree": 1, "disagree": 0}, "mean_difference": -0.256, "mean_absolute_difference_as_percent_of_the_mean_size": 29.7, "mean_absolute_difference_in_changes_between_members_as_percent_of_their_mean_size": 6.7}, "one-shot HSE06 against r²SCAN+rVV10": {"on_each_member's_sign": {"agree": 2, "disagree": 0}, "on_each_pair's_order": {"agree": 1, "disagree": 0}, "mean_difference": 0.326, "mean_absolute_difference_as_percent_of_the_mean_size": 37.8, "mean_absolute_difference_in_changes_between_members_as_percent_of_their_mean_size": 17.2}}}, {"quantity": "the mean surface stress, in N/m", "methods_and_checks": ["Single points, in VASP unless another code is named, on r²SCAN+rVV10 structures that the learned potential PET-MAD searched, at 0 K with static nuclei. One-shot HSE06 is HSE06's energy and levels on r²SCAN+rVV10's orbitals, without self-consistency. It hasn't been checked against measurements. A search with twice the effort, from another seed, found a lower form, by over 0.02 J/m², in 3 of 34 films with an ending or moved ions that keep their phase. The largest gain was 0.09 J/m², or 8% of their mean surface energy. The records give the forms so found, but a film with no such start may have missed as much."], "members": [{"member": "n = 2", "r²SCAN+rVV10": 1.77}, {"member": "n = 4", "r²SCAN+rVV10": -0.11}]}]}